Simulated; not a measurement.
{"material": "amorphous SiO₂/largely crystalline HfO₂ with an oxide layer of 75% Sn and 25% Tm", "family": "dipole layers between amorphous silica and largely crystalline hafnia", "design": {"dopant": "Sn", "codopant": "Tm", "share": 25}, "added_cations_1e14_per_cm2": {"Sn": 5.44, "Tm": 1.81}, "method": "Learned potentials made this structure. NEP89 quenched the two films, and PET-MAD relaxed them, and then, with every mass set to 25 u, melted the middle of the stack at 5000 K, held it at 3200 K for 4.5 ps, cooled it to 1400 K in 9 ps and then to 100 K, and relaxed it. r²SCAN in our DFT code at 500 eV (PAW, Γ point, dipole correction) then relaxed it for up to 12 steps, towards 0.12 eV/Å. Atoms tagged 0 stayed where the potentials put them, and those tagged 2 moved as one body. The undoped stacks' and crystalline oxides' values were calculated beforehand in our DFT code, with the same PAW files. A threshold shift is the vacuum step of a blank, which is the same stack with a layer of HfO₂, less this stack's. The learned potential is poor for open 4f shells, so it melted Lu in place of Tm, and only the DFT relaxation tells the two apart. There Tm is trivalent, with its 4f electrons held in the core, so their levels are left out of the gap.", "check_against_measurements": "This method missed its check: for six elements, differences between mean shifts were 0.32 V off, where 0.25 was allowed and predicting no change gives 0.44. That supports a large change's direction, and not its size. The other quantities are unchecked. No measured shift was compared for Sn. No measured shift was compared for Tm.", "limits": "There is no silicon channel, gate metal or fixed charge, and the layer was put at the interface by hand. The potentials have no explicit long-range electrostatics. PET-MAD's energies favour large dipoles more than r²SCAN's do, so it probably exaggerates differences between layers. The slab's free faces can set its gap. The melt's height is fixed by an assumed volume for each oxide, which the added thickness mostly repeats.", "note": "This is one small glass. Its step scatters from glass to glass by 0.6 to 1.2 V, depending on the layer, so only the mean of many is a prediction. A state's shares are as our DFT code divides it among the atoms, and another division would give other shares.", "caution": "Some of these results are doubtful; see the notes after them.", "zero_of_the_shifts": "The blank only adds HfO₂ to HfO₂, which should shift nothing, yet its vacuum step lies 0.26 ± 0.05 V from that of the stack with no layer, for an unknown cause. So the zero of these shifts is unsure by about that much, and those from the blank were mostly more negative than the measured ones. This layer's mean shift is negative from the blank and positive from the stack with no layer, so the calculation doesn't show which way it moves a threshold.", "threshold_shift_of_all_cells_V": {"mean": -0.07, "standard_error": 0.075, "cells": 117, "mean_from_the_stack_with_no_layer": 0.19}, "r2SCAN": {"vacuum_step_hafnia_less_silica_eV": -1.581, "slab_gap_eV": 3.443, "highest_filled_state_shares": {"O": 0.95, "Si": 0.0, "Hf": 0.05, "Sn": 0.0, "Tm": 0.0}, "lowest_empty_state_shares": {"O": 0.6, "Si": 0.04, "Hf": 0.05, "Sn": 0.3, "Tm": 0.02}, "threshold_shift_V": -0.037, "largest_force_left_eV_per_angstrom": 0.052, "dopants": {"Sn": {"effective_coordination_number": 4.86, "oxygen_bond_angstrom": 2.014, "share_of_its_oxygens_on_Si": 0.42, "share_of_its_oxygens_on_Hf": 0.54}, "Tm": {"effective_coordination_number": 5.05, "oxygen_bond_angstrom": 2.184, "share_of_its_oxygens_on_Si": 0.1, "share_of_its_oxygens_on_Hf": 0.8}}, "Si_O_Si_bridges": 42, "oxygens_on_one_Si": 12, "O_O_bonds": 0}, "structure_from_the_learned_potentials": {"cell_angstrom": [10.5, 10.5, 29.0], "elements": "O O O O Si O Si O O O O O Si O O Si Si Si O Si Si O O O Si O Si O O Si O O O Si O O O O O Si Si O O Si O O O O O Si Si O O O O O O Si Si O Si O O O Si Si O O Si O O Si O O Hf Hf O O O O O O O O O Hf Hf O Hf O Hf Hf Hf Hf O O Hf O Hf O O O O O O O O Hf Hf O Hf Hf Hf O O O Hf O O O O O O Hf O Hf O O O O O O Hf Hf O O O Hf O O O O Hf Hf O Sn Sn Sn Sn Sn O O Sn O O O O O O Tm O O Tm O O O O", "tags": "10110000110111101011100100001110110111110001000101110100000011100101001011211212112221121211122221221211121222221122222121121111121221211112221211111111111111111111111", "positions_angstrom": [[3.47, 7.28, 10.721], [8.443, 6.073, 7.639], [4.93, 2.33, 12.704], [0.978, 9.01, 9.838], [9.724, 2.888, 8.121], [2.887, 0.908, 7.825], [4.263, 3.494, 6.793], [10.034, 6.24, 5.63], [10.085, 8.88, 12.072], [0.744, 0.644, 11.242], [4.219, 4.968, 6.126], [8.935, 6.313, 10.365], [3.557, 1.824, 9.044], [5.857, 6.828, 9.486], [2.297, 5.352, 19.924], [7.697, 0.242, 5.65], [1.498, 2.071, 11.418], [8.454, 5.959, 6.006], [6.466, 0.463, 11.954], [4.61, 4.4, 15.368], [6.516, 2.015, 12.715], [3.634, 6.554, 7.988], [2.22, 6.694, 5.824], [3.664, 0.87, 14.604], [1.938, 1.7, 6.739], [7.77, 4.581, 5.416], [6.352, 8.117, 5.91], [4.83, 7.526, 5.766], [7.329, 4.548, 9.359], [5.633, 0.086, 10.533], [9.026, 0.969, 12.6], [3.028, 2.708, 6.037], [8.921, 8.852, 8.862], [8.734, 5.37, 9.053], [8.655, 2.882, 6.933], [9.165, 1.898, 9.286], [4.43, 9.61, 10.876], [4.587, 4.964, 10.135], [2.502, 2.175, 10.191], [3.63, 2.196, 13.668], [7.491, 9.409, 8.294], [9.236, 10.458, 5.207], [0.541, 7.594, 7.724], [0.826, 9.537, 11.357], [6.641, 9.567, 5.178], [3.904, 3.24, 8.385], [10.012, 4.357, 8.755], [6.757, 9.94, 9.616], [6.643, 8.289, 7.493], [4.25, 6.485, 9.507], [6.181, 5.349, 10.207], [4.283, 8.512, 13.268], [7.672, 0.173, 7.285], [4.27, 9.012, 16.311], [0.144, 10.117, 7.492], [0.609, 8.67, 5.323], [5.844, 3.1, 6.622], [0.024, 8.908, 8.572], [0.727, 7.261, 6.124], [7.322, 1.73, 5.098], [8.052, 6.658, 11.755], [0.32, 3.18, 11.459], [5.364, 5.799, 14.86], [1.306, 0.767, 5.567], [0.179, 10.134, 5.861], [3.658, 8.524, 11.767], [0.671, 2.4, 7.54], [5.615, 3.315, 15.927], [3.73, 6.478, 6.39], [7.495, 7.1, 5.364], [4.937, 1.28, 9.707], [7.357, 3.101, 6.005], [8.529, 9.406, 14.501], [10.243, 3.418, 18.291], [7.432, 7.037, 23.474], [1.08, 3.542, 19.767], [7.747, 7.11, 18.063], [8.579, 1.788, 23.901], [2.18, 9.137, 12.176], [8.906, 3.539, 22.088], [10.436, 0.143, 17.994], [10.283, 8.85, 20.159], [3.329, 5.284, 23.899], [0.932, 3.535, 21.896], [0.892, 8.787, 23.854], [1.167, 0.053, 19.71], [9.056, 1.71, 18.51], [8.581, 8.786, 23.902], [6.478, 3.457, 19.777], [6.18, 3.54, 21.889], [3.814, 8.969, 18.513], [3.741, 1.785, 18.738], [1.194, 7.043, 19.812], [7.432, 3.537, 23.475], [3.335, 8.791, 23.898], [6.139, 8.789, 23.843], [4.771, 8.79, 22.368], [7.643, 3.187, 17.973], [10.023, 8.788, 22.379], [3.334, 1.788, 23.898], [6.76, 5.652, 11.675], [3.651, 3.537, 22.081], [7.514, 8.681, 20.108], [2.457, 7.276, 17.901], [4.986, 3.486, 18.45], [3.655, 7.038, 22.088], [7.506, 5.202, 19.794], [4.771, 1.789, 22.368], [7.434, 0.036, 23.475], [0.89, 1.789, 23.856], [10.022, 1.788, 22.38], [2.184, 3.536, 23.478], [6.493, 10.495, 19.8], [4.969, 6.98, 18.072], [8.904, 7.041, 22.083], [6.134, 5.288, 23.846], [2.184, 7.037, 23.479], [6.181, 7.036, 21.887], [0.933, 7.04, 21.895], [2.53, 3.433, 18.298], [3.654, 0.04, 22.082], [2.319, 8.805, 19.952], [2.306, 1.742, 20.136], [2.189, 0.037, 23.48], [2.604, 0.109, 18.181], [6.409, 6.968, 19.69], [7.606, 1.747, 20.022], [10.292, 1.701, 20.203], [5.056, 1.774, 20.3], [0.887, 5.292, 23.847], [5.089, 0.141, 18.372], [8.577, 5.29, 23.898], [4.768, 5.287, 22.37], [3.758, 5.105, 18.587], [6.138, 1.79, 23.842], [5.022, 8.729, 20.15], [10.316, 5.288, 20.23], [0.973, 7.668, 16.461], [7.916, 10.402, 18.261], [8.907, 0.037, 22.089], [0.933, 0.036, 21.899], [6.182, 0.037, 21.889], [9.771, 10.362, 15.773], [10.018, 5.291, 22.374], [8.808, 6.416, 13.124], [3.091, 9.477, 14.633], [7.568, 3.085, 15.872], [9.095, 2.303, 11.182], [8.324, 9.656, 12.551], [4.316, 7.04, 16.021], [9.522, 8.586, 16.603], [8.992, 1.668, 16.26], [8.938, 8.662, 18.61], [0.094, 6.301, 15.556], [2.568, 7.517, 15.11], [7.288, 2.935, 11.62], [10.424, 7.024, 18.261], [3.668, 5.151, 16.514], [5.01, 5.363, 20.216], [8.668, 6.788, 15.109], [1.133, 9.675, 15.338], [7.386, 8.166, 11.739], [8.99, 5.203, 18.234], [2.289, 2.082, 12.801], [3.548, 3.626, 14.431], [8.256, 4.924, 16.029], [7.168, 2.066, 14.167]]}, "structure_after_r2SCAN": {"cell_angstrom": [10.5, 10.5, 29.0], "elements": "O O O O Si O Si O O O O O Si O O Si Si Si O Si Si O O O Si O Si O O Si O O O Si O O O O O Si Si O O Si O O O O O Si Si O O O O O O Si Si O Si O O O Si Si O O Si O O Si O O Hf Hf O O O O O O O O O Hf Hf O Hf O Hf Hf Hf Hf O O Hf O Hf O O O O O O O O Hf Hf O Hf Hf Hf O O O Hf O O O O O O Hf O Hf O O O O O O Hf Hf O O O Hf O O O O Hf Hf O Sn Sn Sn Sn Sn O O Sn O O O O O O Tm O O Tm O O O O", "tags": "10110000110111101011100100001110110111110001000101110100000011100101001011211212112221121211122221221211121222221122222121121111121221211112221211111111111111111111111", "positions_angstrom": [[3.387, 7.181, 10.687], [8.443, 6.073, 7.639], [4.829, 2.088, 12.759], [0.96, 8.885, 9.852], [9.724, 2.888, 8.121], [2.887, 0.908, 7.825], [4.263, 3.494, 6.793], [10.034, 6.24, 5.63], [10.097, 8.802, 12.134], [0.696, 0.541, 11.094], [4.219, 4.968, 6.126], [8.921, 6.264, 10.383], [3.52, 1.831, 9.059], [5.827, 6.799, 9.502], [2.129, 4.875, 19.902], [7.697, 0.242, 5.65], [1.422, 1.959, 11.382], [8.454, 5.959, 6.006], [6.421, 0.325, 11.939], [4.455, 3.974, 15.394], [6.422, 1.838, 12.707], [3.634, 6.554, 7.988], [2.22, 6.694, 5.824], [3.54, 0.476, 14.555], [1.938, 1.7, 6.739], [7.77, 4.581, 5.416], [6.352, 8.117, 5.91], [4.83, 7.526, 5.766], [7.322, 4.519, 9.343], [5.572, -0.008, 10.53], [9.009, 0.85, 12.515], [3.028, 2.708, 6.037], [8.921, 8.869, 8.878], [8.728, 5.354, 9.048], [8.655, 2.882, 6.933], [9.145, 1.899, 9.277], [4.414, 9.474, 10.896], [4.577, 4.91, 10.112], [2.443, 2.21, 10.184], [3.506, 1.834, 13.669], [7.491, 9.409, 8.294], [9.236, 10.458, 5.207], [0.541, 7.594, 7.724], [0.803, 9.453, 11.352], [6.641, 9.567, 5.178], [3.904, 3.24, 8.385], [10.012, 4.357, 8.755], [6.706, 9.916, 9.587], [6.643, 8.289, 7.493], [4.223, 6.43, 9.5], [6.162, 5.31, 10.186], [4.204, 8.225, 13.253], [7.672, 0.173, 7.285], [4.135, 8.566, 16.319], [0.144, 10.117, 7.492], [0.609, 8.67, 5.323], [5.844, 3.1, 6.622], [0.024, 8.908, 8.572], [0.727, 7.261, 6.124], [7.322, 1.73, 5.098], [8.017, 6.585, 11.76], [0.245, 3.067, 11.501], [5.188, 5.388, 14.915], [1.306, 0.767, 5.567], [0.179, 10.134, 5.861], [3.609, 8.387, 11.755], [0.671, 2.4, 7.54], [5.472, 2.881, 15.922], [3.73, 6.478, 6.39], [7.495, 7.1, 5.364], [4.842, 1.211, 9.767], [7.357, 3.101, 6.005], [8.434, 9.259, 14.524], [10.089, 2.93, 18.312], [7.249, 6.522, 23.474], [0.918, 3.049, 19.776], [7.57, 6.628, 18.022], [8.396, 1.272, 23.901], [2.161, 9.072, 12.181], [8.723, 3.024, 22.088], [10.285, -0.282, 17.992], [10.095, 8.354, 20.139], [3.146, 4.769, 23.899], [0.749, 3.02, 21.896], [0.71, 8.272, 23.854], [0.99, -0.439, 19.723], [8.874, 1.247, 18.537], [8.398, 8.27, 23.902], [6.293, 2.979, 19.786], [5.997, 3.024, 21.889], [3.64, 8.479, 18.525], [3.569, 1.276, 18.752], [1.014, 6.549, 19.809], [7.249, 3.022, 23.475], [3.152, 8.276, 23.898], [5.956, 8.274, 23.843], [4.588, 8.274, 22.368], [7.481, 2.754, 17.998], [9.84, 8.273, 22.379], [3.151, 1.273, 23.898], [6.728, 5.58, 11.662], [3.468, 3.022, 22.081], [7.341, 8.169, 20.096], [2.306, 6.834, 17.832], [4.824, 2.972, 18.436], [3.472, 6.523, 22.088], [7.332, 4.727, 19.803], [4.588, 1.274, 22.368], [7.252, -0.479, 23.475], [0.707, 1.274, 23.856], [9.84, 1.274, 22.38], [2.002, 3.021, 23.478], [6.322, 9.999, 19.81], [4.803, 6.478, 18.091], [8.721, 6.526, 22.083], [5.951, 4.773, 23.846], [2.002, 6.522, 23.479], [5.998, 6.521, 21.887], [0.75, 6.525, 21.895], [2.366, 2.929, 18.316], [3.471, -0.475, 22.082], [2.136, 8.296, 19.953], [2.13, 1.242, 20.146], [2.006, -0.478, 23.48], [2.43, -0.39, 18.201], [6.23, 6.471, 19.692], [7.415, 1.265, 20.023], [10.111, 1.199, 20.215], [4.879, 1.267, 20.3], [0.704, 4.777, 23.847], [4.929, -0.361, 18.379], [8.394, 4.775, 23.898], [4.585, 4.772, 22.37], [3.6, 4.582, 18.597], [5.956, 1.275, 23.842], [4.844, 8.224, 20.157], [10.144, 4.801, 20.219], [0.813, 7.234, 16.406], [7.774, 9.912, 18.292], [8.724, -0.478, 22.089], [0.75, -0.478, 21.899], [5.999, -0.478, 21.889], [9.706, 10.002, 15.865], [9.836, 4.776, 22.374], [8.706, 6.32, 13.161], [2.979, 9.079, 14.634], [7.426, 2.675, 15.899], [8.998, 2.246, 11.175], [8.32, 9.542, 12.587], [4.082, 6.588, 16.077], [9.37, 8.16, 16.582], [8.827, 1.263, 16.314], [8.758, 8.156, 18.591], [-0.091, 5.9, 15.504], [2.42, 7.104, 15.054], [7.177, 2.825, 11.653], [10.268, 6.553, 18.231], [3.487, 4.683, 16.543], [4.843, 4.839, 20.218], [8.449, 6.406, 15.18], [1.041, 9.281, 15.379], [7.384, 8.097, 11.71], [8.832, 4.725, 18.257], [2.193, 1.77, 12.764], [3.358, 3.215, 14.499], [8.134, 4.491, 16.04], [7.123, 1.807, 14.135]]}, "notes_on_the_results": {"known_limit": "Where our DFT code holds a lanthanide's 4f shell in the core, it uses pslibrary's PAW files with an added f projector. That projector was set by agreement with VASP, so a repeat in VASP isn't wholly independent. "}, "run_times": ["melt and quench of 2 cells with the learned potential PET-MAD, 64 runs (167 atoms): 2,134 to 5,450 s each on 4 vCPUs (AMD EPYC, Intel Xeon).", "r²SCAN relaxation in our DFT code, 127 runs (167 atoms): 148 to 1,973 s each on 16 vCPUs (AMD EPYC, Intel Xeon).", "HSE06 single point in our DFT code, 4 runs (167 atoms): 492 to 807 s each on 16 vCPUs (AMD EPYC)."]}